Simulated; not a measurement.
{"formula": "C14H13IN2O3", "space_group": "P-1", "property": "effective masses", "method": {"name": "r²SCAN+rVV10 without spin–orbit coupling or phonons, as the bare bands' conductivity masses, averaged over each edge's carriers at 300 K", "program": "The DFT code and BoltzTraP2 26.3.1"}, "notes": ["A carrier's mass is the harmonic mean over directions.", "The distance to the next band is the least at one k-point, among the states within 0.1 eV of the edge.", "A density-of-states mass gives the effective density of states at 300 K, and can lie under the conductivity mass where a band isn't parabolic.", "Coordinates of k are in the reciprocal axes of the conventional cell.", "The remaining notes are on the crystal's structure and ground state.", "In a crystal of molecules, the gap in r²SCAN+rVV10 was typically 35 to 45% narrower than by G₀W₀ in our tests."], "caution": "Some of these results are doubtful; see the notes after them.", "values": {"electron_mass_mₑ": 14, "electron_masses_by_direction_mₑ": {"at 19° from the normal to the bc plane": 10, "at 11° from the normal to the ac plane": 13, "at 19° from c": 21}, "electron_density_of_states_mass_mₑ": 8.6, "effective_density_of_conduction_states_at_300_K_per_cm3": 6.3e+20, "conduction_bottom_at": "zone-boundary point k = (0.5, 0, 0)", "distance_to_the_next_conduction_band_eV": 0.02, "hole_mass_mₑ": 4.5, "hole_masses_by_direction_mₑ": {"at 4° from [101]": 1.9, "at 11° from [10−1]": 7.4, "at 2° from the normal to the ac plane": 43}, "hole_density_of_states_mass_mₑ": 6.2, "effective_density_of_valence_states_at_300_K_per_cm3": 3.9e+20, "valence_top_at": "near k = (0.47, −0.3, 0.58)", "distance_to_the_next_valence_band_eV": 0.04}, "structure": {"cell": {"a": 7.761, "b": 9.486, "c": 10.046, "alpha": 114.08, "beta": 91.57, "gamma": 97.04}, "sites": [["C", "2i", 0.0042, 0.2819, 0.2837], ["C", "2i", 0.0614, 0.321, 0.4282], ["C", "2i", 0.1364, 0.7705, 0.1393], ["C", "2i", 0.1213, 0.2577, 0.1772], ["C", "2i", 0.1438, 0.9167, 0.2582], ["C", "2i", 0.2191, 0.9424, 0.3944], ["C", "2i", 0.2151, 0.6542, 0.1607], ["C", "2i", 0.1949, 0.3656, 0.7083], ["C", "2i", 0.2397, 0.3381, 0.4662], ["C", "2i", 0.288, 0.8229, 0.4152], ["C", "2i", 0.289, 0.6792, 0.2961], ["C", "2i", 0.3, 0.2789, 0.216], ["C", "2i", 0.3586, 0.3213, 0.3602], ["C", "2i", 0.3436, 0.9749, 0.6717], ["H", "2i", 0.0324, 0.663, 0.4911], ["H", "2i", 0.0907, 1.0099, 0.2444], ["H", "2i", 0.1337, 0.7352, 0.7493], ["H", "2i", 0.1246, 0.466, 0.7451], ["H", "2i", 0.1026, 0.2574, 0.6649], ["H", "2i", 0.2239, 0.056, 0.484], ["H", "2i", 0.2117, 0.5422, 0.0686], ["H", "2i", 0.2079, 0.9928, 0.6861], ["H", "2i", 0.2776, 0.3703, 0.7997], ["H", "2i", 0.348, 0.5896, 0.3133], ["H", "2i", 0.3975, 0.9577, 0.7641], ["H", "2i", 0.4194, 0.0765, 0.6651], ["H", "2i", 0.496, 0.3391, 0.3935], ["O", "2i", 0.1157, 0.0883, 0.9349], ["O", "2i", 0.3108, 0.369, 0.6009], ["O", "2i", 0.3562, 0.8354, 0.5451], ["N", "2i", 0.0612, 0.7235, -0.0026], ["N", "2i", 0.054, 0.2019, 0.0262], ["I", "2i", 0.4906, 0.266, 0.0688]], "relaxed_in": "r²SCAN+rVV10", "starting_structure": "a measured one from the Crystallography Open Database"}, "ground_state": {"method": "r²SCAN+rVV10", "program": "dft", "energy_above_hull_meV_per_atom": 361, "magnetic_order": "none"}, "notes_on_the_results": {"notes": ["The valence band comes within 0.02 eV of its top at the zone-boundary point k = (0.5, 0, −0.5) too.", "HSE06 puts the valence top at zone-boundary point k = (0.5, −0.5, 0.5), so the holes' masses may differ from these.", "The remaining notes are on the crystal's structure and ground state.", "Its volume ends 8% smaller than in the measured structure from which it began. The calculation leaves out thermal and zero-point expansion."], "on_the_method": {"known_error": "We have no test on crystals of molecules or on bands as narrow as its electrons' and holes', whose masses depend strongly on the functional, and whose real carriers often hop as small polarons."}}, "run_times": {"this_property": ["r²SCAN+rVV10 single point with band energies, 6 runs (66 atoms, 18 k-points): from 8 s (bands at 2 k-points) to 2.0 min (bands at 320 k-points) on 16 vCPUs, summing to 4.3 min.", "BoltzTraP2, band interpolation and Boltzmann transport (66 atoms, 4 bands, 379 irreducible k-points): 4 s on 4 vCPUs (Intel Xeon).", "Together these used 69 vCPU-minutes."]}}